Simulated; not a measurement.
{"formula": "Li3HoSb2", "space_group": "P-3m1", "property": "point defect", "of": {"defect": "Mg on Li's site", "site": ["Li", "2d", "1/3", "2/3", 0.1478]}, "method": {"name": "r²SCAN supercell at one k-point, searched from several starting structures in PBEsol, corrected for its size, and set against HSE06's band edges", "program": "VASP 6.6.1, with our DFT code for the band edges and the permittivity, and pydefect 0.10.1 for the correction", "known_error": "Twenty donors' levels were 0.15 eV from measured ones on average, but the seven deeper than 0.1 eV were 0.4 off and the worst 1.4; formation energies were 0.5 eV off for Schottky and Frenkel pairs, nearly all in halides, and a like calculation of neutral oxygen vacancies was 0.8 eV off; those tests had no host whose gap r²SCAN closes."}, "notes": ["Charges from +1 to −1 were calculated, in a supercell of 54 atoms whose images lie 10.6 Å apart. There, at one mean-value k-point, away from Γ, VASP relaxed eleven defect structures with PBEsol, and then, with r²SCAN, the best at each charge that the defect held. A relaxation stops, often at its first step in the second functional, once it is predicted to gain under 4 meV more in the first or 8 meV in the second, and that gain is counted. One that runs out of steps may have up to 50 meV left. The size correction (after Kumagai and Oba) uses a static permittivity of 24 to 27 by axis, from our DFT code's perturbation theory with r²SCAN. That functional gives this crystal next to no gap, so the permittivity is a rough one, from a coarse k-mesh that avoids the points of high symmetry. Of two sites it is on the one that is lowest at a charge of +1, by 0.02 eV in PBEsol. Its other charges were started only there, and on another site its levels may differ.", "The remaining notes are on the crystal's structure and ground state.", "Ho is calculated as trivalent, with its 4f electrons held in the core, so their moment and levels are left out. Its PAW file is pslibrary's, regenerated with an added f projector that was set by agreement with VASP.", "The ground state's values with spin–orbit coupling are our DFT code's without it, plus the changes that VASP finds in r²SCAN, since our DFT code can't add it with our PAW files that hold 4f electrons in the core."], "caution": "Some of these results are doubtful; see the notes after them.", "structure": {"cell": {"a": 4.519, "c": 7.15}, "sites": [["Li", "1a", 0, 0, 0], ["Li", "2d", "1/3", "2/3", 0.1478], ["Ho", "1b", 0, 0, 0.5], ["Sb", "2d", "1/3", "2/3", 0.7469]], "relaxed_in": "r²SCAN", "starting_structure": "a calculated one from the Materials Project"}, "values": {"host_band_gap_eV": 0.14, "stable_charges": [1, 0], "transition_levels": [{"charges": "+1/0", "above_valence_band_eV": 0.13, "below_conduction_band_eV": 0.01, "kind": "shallow donor"}], "formation_energy_with_fermi_level_at_valence_band_top_eV": {"+1": 0.34, "0": 0.47}, "formation_energy_with_fermi_level_in_mid_gap_eV": 0.4, "growth_for_these_energies": {"favours_the_defect": "most", "chemical_potentials_from_elements_at_0_K_eV": {"Mg": 0.0, "Li": -0.47}, "in_equilibrium_with": ["elemental Mg", "solid HoSb from the Materials Project", "solid LiMgSb from the Materials Project"]}}, "ground_state": {"method": "r²SCAN", "program": "our DFT code", "energy_above_hull_meV_per_atom": 0, "magnetic_order_without_4f_moments": "none"}, "notes_on_the_results": {"notes": ["Aligned by the mean electrostatic potential, HSE06's valence-band top lies 0.13 eV below r²SCAN's, and its conduction-band bottom 0.01 eV below r²SCAN's, whose gap is 0.02 eV with the supercell's settings. Since its bands meet or nearly do, r²SCAN's edges needn't be the same states as HSE06's, so whatever rests on them is rough. Spin–orbit coupling is left out, and may narrow that gap by up to a few tenths of an eV. The 4f electrons of Ho are held in the core, so any band edge, level or trapping that they would bring is left out. Unless it is said below, a deep level stays put while those edges move, so its depth changes by that edge's shift.", "The level (+1/0) is shallow: no deeper state of its electron was found by a search that began in PBEsol, and a hydrogen-like model with a calculated band mass of 0.32 free-electron masses binds it by under 0.01 eV.", "At a charge of +1, it has 4 Sb at 2.76 to 2.87 Å and 6 Li at 2.95 to 3.37 Å, where Li had 4 Sb at 2.72 to 2.87 Å and 6 Li at 2.81 to 3.36 Å.", "At a charge of −1 the extra electrons spread widely from each of the search's usual starting structures that settled in PBEsol, whose conduction band lies too low. So four distorted starting structures were relaxed again at a k-point where that band lies 0.09 eV higher. None gave a settled structure with those electrons localised in the gap. A DX centre isn't ruled out.", "With so narrow a gap in r²SCAN the bands are far from parabolic, so the band mass is rough, and so is a shallow level's depth. Only the nearest neighbours are listed, so longer bonds may be left out.", "The remaining notes are on the crystal's structure and ground state.", "The ground state's bands, in r²SCAN, touch or overlap only slightly, and that functional can close a real gap."]}, "run_times": {"this_property": ["Our DFT code, r²SCAN single point, 2 runs (6 atoms): 8 s (100 k-points) and 14 s (384 k-points) on 4 vCPUs (Intel Xeon).", "Our DFT code, HSE06 single point with band energies (6 atoms, 144 k-points, bands at 3 k-points): 39 s on 16 vCPUs (Intel Xeon).", "Our DFT code, r²SCAN single point with band energies (6 atoms, 196 k-points, bands at 4 k-points): 10 s on 4 vCPUs (Intel Xeon).", "Our DFT code, r²SCAN DFPT permittivity and Born charges with their ground state (6 atoms, 75 k-points): 3.1 min on 4 vCPUs (Intel Xeon).", "Our DFT code, r²SCAN DFPT Γ-point phonons with their ground state (6 atoms, 75 k-points): 7.6 min on 4 vCPUs (Intel Xeon).", "pydefect, finite-size charge corrections, 10 runs: 2 s each on 4 vCPUs (Intel Xeon), summing to 20 s.", "Its runs, timed or not, include those on the perfect crystal, and any on an element, but not those behind its hull of competing phases."]}}